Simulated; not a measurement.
{"series": "Ions by the loss of Cl from CClIX2, in the gas", "what_changes": "the ligand X", "about": "These values are gathered from the members' own records, and the series may have further members that aren't given here. A pair of members is compared in the methods that have both. The methods disagree on it if two put it in opposite orders, each by more than any stated margin, and it's otherwise too close to tell if one is within that margin. Signs are counted likewise. A percentage is null where the mean size is within the margin. Agreement between methods doesn't show that they're right.", "quantities": [{"quantity": "the threshold at 0 K of dissociative attachment, with the electron on what is lost, in eV", "methods_and_checks": ["A threshold is the least energy that an electron has to bring for the parts at rest, with no barrier or resonance calculated, and a negative one means that the step gives out energy. Single points in PySCF, in a triple-zeta basis with diffuse functions (quadruple zeta for CCSD(T)), on ωB97X-D3(BJ) structures, with a shared spin–orbit shift and, unless the value is vertical, zero-point energy. A member may never have been made. Each ion has the lowest form that any start reached. Other isomers weren't searched for, and may lie lower. Thresholds of attachment aren't checked against measurements."], "members": [{"member": "e⁻ + CH2ClI → CH2I + Cl⁻ (X = H)", "ωB97M-V": -0.2, "PBE0-D3(BJ)": -0.19, "r²SCAN-D4": -0.37, "B2GP-PLYP-D3(BJ)": -0.23, "CCSD(T)": -0.21}, {"member": "e⁻ + CF2ClI → CF2I + Cl⁻ (X = F)", "ωB97M-V": -0.16, "PBE0-D3(BJ)": -0.23, "r²SCAN-D4": -0.34, "B2GP-PLYP-D3(BJ)": -0.24, "CCSD(T)": -0.17}, {"member": "e⁻ + CClBr2I → CBr2I + Cl⁻ (X = Br)", "ωB97M-V": -0.67, "PBE0-D3(BJ)": -0.75, "r²SCAN-D4": -0.88, "B2GP-PLYP-D3(BJ)": -0.69, "CCSD(T)": -0.67}], "agreement": {"margin": 0.05, "all methods": {"on_each_member's_sign": {"agree": 3, "disagree": 0}, "on_each_pair's_order": {"agree": 2, "disagree": 0, "too_close_to_tell": 1}}, "PBE0-D3(BJ) against ωB97M-V": {"on_each_member's_sign": {"agree": 3, "disagree": 0}, "on_each_pair's_order": {"agree": 2, "disagree": 0, "too_close_to_tell": 1}, "mean_difference": -0.0467, "mean_absolute_difference_as_percent_of_the_mean_size": 15.5, "mean_absolute_difference_in_changes_between_members_as_percent_of_their_mean_size": 17.6}, "r²SCAN-D4 against ωB97M-V": {"on_each_member's_sign": {"agree": 3, "disagree": 0}, "on_each_pair's_order": {"agree": 2, "disagree": 0, "too_close_to_tell": 1}, "mean_difference": -0.187, "mean_absolute_difference_as_percent_of_the_mean_size": 54.4, "mean_absolute_difference_in_changes_between_members_as_percent_of_their_mean_size": 7.8}, "B2GP-PLYP-D3(BJ) against ωB97M-V": {"on_each_member's_sign": {"agree": 3, "disagree": 0}, "on_each_pair's_order": {"agree": 2, "disagree": 0, "too_close_to_tell": 1}, "mean_difference": -0.0433, "mean_absolute_difference_as_percent_of_the_mean_size": 12.6, "mean_absolute_difference_in_changes_between_members_as_percent_of_their_mean_size": 11.8}, "CCSD(T) against ωB97M-V": {"on_each_member's_sign": {"agree": 3, "disagree": 0}, "on_each_pair's_order": {"agree": 2, "disagree": 0, "too_close_to_tell": 1}, "mean_difference": -0.00667, "mean_absolute_difference_as_percent_of_the_mean_size": 1.9, "mean_absolute_difference_in_changes_between_members_as_percent_of_their_mean_size": 2.0}}}, {"quantity": "the threshold at 0 K of dissociative ionisation, in eV", "methods_and_checks": ["A threshold is the least energy that an electron has to bring for the parts at rest, with no barrier or resonance calculated, and a negative one means that the step gives out energy. Single points in PySCF, in a triple-zeta basis with diffuse functions (quadruple zeta for CCSD(T)), on ωB97X-D3(BJ) structures, with a shared spin–orbit shift and, unless the value is vertical, zero-point energy. A member may never have been made. Each ion has the lowest form that any start reached. Other isomers weren't searched for, and may lie lower. The check that follows covers only the members that are marked as within it. On 16 measured thresholds of dissociative ionisation (of halomethanes, three hydrides and three carbonyls), ωB97M-V is off by a mean of 0.25 eV (2.1%), which passes the limit of 3% that was set beforehand, as do its trends."], "members": [{"member": "e⁻ + CH2ClI → CH2I⁺ + Cl + 2 e⁻ (X = H)", "note": "It's within the check.", "ωB97M-V": 11.74, "PBE0-D3(BJ)": 11.79, "r²SCAN-D4": 11.73, "B2GP-PLYP-D3(BJ)": 11.58, "CCSD(T)": 11.57}, {"member": "e⁻ + CF2ClI → CF2I⁺ + Cl + 2 e⁻ (X = F)", "note": "It's within the check.", "ωB97M-V": 11.45, "PBE0-D3(BJ)": 11.44, "r²SCAN-D4": 11.4, "B2GP-PLYP-D3(BJ)": 11.35, "CCSD(T)": 11.43}, {"member": "e⁻ + CClBr2I → CBr2I⁺ + Cl + 2 e⁻ (X = Br)", "note": "It's within the check.", "ωB97M-V": 10.6, "PBE0-D3(BJ)": 10.47, "r²SCAN-D4": 10.34, "B2GP-PLYP-D3(BJ)": 10.41, "CCSD(T)": 10.54}], "agreement": {"margin": 0.05, "all methods": {"on_each_member's_sign": {"agree": 3, "disagree": 0}, "on_each_pair's_order": {"agree": 3, "disagree": 0}}, "PBE0-D3(BJ) against ωB97M-V": {"on_each_member's_sign": {"agree": 3, "disagree": 0}, "on_each_pair's_order": {"agree": 3, "disagree": 0}, "mean_difference": -0.03, "mean_absolute_difference_as_percent_of_the_mean_size": 0.6, "mean_absolute_difference_in_changes_between_members_as_percent_of_their_mean_size": 15.8}, "r²SCAN-D4 against ωB97M-V": {"on_each_member's_sign": {"agree": 3, "disagree": 0}, "on_each_pair's_order": {"agree": 3, "disagree": 0}, "mean_difference": -0.107, "mean_absolute_difference_as_percent_of_the_mean_size": 0.9, "mean_absolute_difference_in_changes_between_members_as_percent_of_their_mean_size": 21.9}, "B2GP-PLYP-D3(BJ) against ωB97M-V": {"on_each_member's_sign": {"agree": 3, "disagree": 0}, "on_each_pair's_order": {"agree": 3, "disagree": 0}, "mean_difference": -0.15, "mean_absolute_difference_as_percent_of_the_mean_size": 1.3, "mean_absolute_difference_in_changes_between_members_as_percent_of_their_mean_size": 7.9}, "CCSD(T) against ωB97M-V": {"on_each_member's_sign": {"agree": 3, "disagree": 0}, "on_each_pair's_order": {"agree": 3, "disagree": 0}, "mean_difference": -0.0833, "mean_absolute_difference_as_percent_of_the_mean_size": 0.7, "mean_absolute_difference_in_changes_between_members_as_percent_of_their_mean_size": 13.2}}}, {"quantity": "the threshold at 0 K of dissociative attachment, with the electron on what remains, in eV", "methods_and_checks": ["A threshold is the least energy that an electron has to bring for the parts at rest, with no barrier or resonance calculated, and a negative one means that the step gives out energy. Single points in PySCF, in a triple-zeta basis with diffuse functions (quadruple zeta for CCSD(T)), on ωB97X-D3(BJ) structures, with a shared spin–orbit shift and, unless the value is vertical, zero-point energy. A member may never have been made. Each ion has the lowest form that any start reached. Other isomers weren't searched for, and may lie lower. Thresholds of attachment aren't checked against measurements."], "members": [{"member": "e⁻ + CH2ClI → CH2I⁻ + Cl (X = H)", "ωB97M-V": 2.27, "PBE0-D3(BJ)": 2.35, "r²SCAN-D4": 2.26, "B2GP-PLYP-D3(BJ)": 2.26, "CCSD(T)": 2.19}, {"member": "e⁻ + CF2ClI → CF2I⁻ + Cl (X = F)", "ωB97M-V": 0.88, "PBE0-D3(BJ)": 1.04, "r²SCAN-D4": 0.93, "B2GP-PLYP-D3(BJ)": 0.89, "CCSD(T)": 0.86}, {"member": "e⁻ + CClBr2I → CBr2I⁻ + Cl (X = Br)", "ωB97M-V": 0.6, "PBE0-D3(BJ)": 0.55, "r²SCAN-D4": 0.36, "B2GP-PLYP-D3(BJ)": 0.52, "CCSD(T)": 0.43}], "agreement": {"margin": 0.05, "all methods": {"on_each_member's_sign": {"agree": 3, "disagree": 0}, "on_each_pair's_order": {"agree": 3, "disagree": 0}}, "PBE0-D3(BJ) against ωB97M-V": {"on_each_member's_sign": {"agree": 3, "disagree": 0}, "on_each_pair's_order": {"agree": 3, "disagree": 0}, "mean_difference": 0.0633, "mean_absolute_difference_as_percent_of_the_mean_size": 7.7, "mean_absolute_difference_in_changes_between_members_as_percent_of_their_mean_size": 12.6}, "r²SCAN-D4 against ωB97M-V": {"on_each_member's_sign": {"agree": 3, "disagree": 0}, "on_each_pair's_order": {"agree": 3, "disagree": 0}, "mean_difference": -0.0667, "mean_absolute_difference_as_percent_of_the_mean_size": 8.0, "mean_absolute_difference_in_changes_between_members_as_percent_of_their_mean_size": 17.4}, "B2GP-PLYP-D3(BJ) against ωB97M-V": {"on_each_member's_sign": {"agree": 3, "disagree": 0}, "on_each_pair's_order": {"agree": 3, "disagree": 0}, "mean_difference": -0.0267, "mean_absolute_difference_as_percent_of_the_mean_size": 2.7, "mean_absolute_difference_in_changes_between_members_as_percent_of_their_mean_size": 5.4}, "CCSD(T) against ωB97M-V": {"on_each_member's_sign": {"agree": 3, "disagree": 0}, "on_each_pair's_order": {"agree": 3, "disagree": 0}, "mean_difference": -0.09, "mean_absolute_difference_as_percent_of_the_mean_size": 7.2, "mean_absolute_difference_in_changes_between_members_as_percent_of_their_mean_size": 9.0}}}]}